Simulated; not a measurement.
{"formula": "NbSe2", "space_group": "R3m", "property": "one free layer's structure and bands, and the energy to peel it off the crystal", "method": {"name": "r²SCAN+rVV10, with HSE06 for the gap that is marked so", "program": "dft", "known_error": "Layers with moments or a Hubbard U are all but untested against measurement, and in our tests of r²SCAN+rVV10 on others its exfoliation energies lay within the wide scatter of measurements for three crystals and 35% under the one measurement for a fourth, the gaps of 11 monolayers were on average a fifth narrower than tunnelling spectra give on a substrate (which itself narrows them), and the ionisation energies of three dichalcogenides were within 0.15 eV of the usual values on a substrate, so that with the narrow gaps their affinities came out 0.4 to 0.6 eV too large, while wide-gap BN's ionisation energy was 1.5 eV too small. Those tests were all without HSE06."}, "notes": ["The layer's values leave out spin–orbit coupling.", "The free layer keeps the order of spins that it has within the crystal, and no other was tried.", "The shortest contact between the crystal's layers is Se–Se.", "The layer was relaxed with about 14 Å of vacuum between its images, keeping its symmetry, and wasn't tested for distortions or unstable vibrations. Its cell is converged to about 0.3% by its stress, with any steps made between relaxations in fixed cells.", "The space group and the ground state are the bulk crystal's, as are the sizes of the errors in the later notes, though their warnings about the method hold for the layer too.", "The remaining notes are on the crystal's structure and ground state.", "r²SCAN+rVV10 can give a metal moments that are too large, or that the real one lacks, and can choose the wrong order."], "caution": "Some of these results are doubtful; see the notes after them.", "structure": {"free_layer": {"layer_group_in_its_standard_setting": "p-6m2", "cell": {"a": 3.473, "b": 3.473, "gamma": 120.0}, "columns": ["element", "x", "y", "height_Å", "moment_within_its_sphere_μB"], "atoms": [["Nb", 0.6667, 0.3333, 0.0, 0.61], ["Se", 0.0, 0.0, -1.673, 0.0], ["Se", 0.0, 0.0, 1.673, 0.0]], "relaxed_in": "r²SCAN+rVV10"}, "bulk_crystal": {"cell": {"a": 3.473, "c": 19.378}, "sites": [["Nb", "3a", 0, 0, 0], ["Se", "3a", 0, 0, 0.2474], ["Se", "3a", 0, 0, 0.4196]], "relaxed_in": "r²SCAN+rVV10", "starting_structure": "a measured one from the Crystallography Open Database"}}, "values": {"exfoliation_energy_meV_per_Å2": 22.1, "exfoliation_energy_meV_per_atom": 77, "layer_band_gap_eV": 0.08, "layer_gap_is_direct": false, "layer_least_direct_gap_within_one_spin_eV": 1.24, "layer_valence_top_at": "Γ", "layer_conduction_bottom_at": "a point 0.7 of the way from Γ to M", "layer_band_gap_hse06_eV": 0.5, "layer_ionisation_energy_eV": 5.61, "layer_electron_affinity_eV": 5.52, "layer_magnetic_order": "ferromagnetic", "layer_net_moment_μB_per_formula_unit": 1.0, "layer_thickness_between_outermost_nuclei_Å": 3.35, "layer_strain_when_freed_percent": 0.0, "layer_spacing_in_the_crystal_Å": 6.46, "shortest_contact_between_layers_Å": 3.71}, "ground_state": {"method": "r²SCAN+rVV10", "program": "dft", "energy_above_hull_meV_per_atom": 0, "magnetic_order": "ferromagnetic", "kind_of_order_is_decided_in_this_method": false}, "notes_on_the_results": {"notes": ["The edges of the layer's gap belong to opposite spins.", "Where the edges lie is less sure than the gap, since other valleys may come close.", "In HSE06, by the DFT code, at the same positions and without spin–orbit coupling, the layer's gap is 0.50 eV. The crystal's gap in HSE06 is zero.", "r²SCAN can give a metal moments that the real one lacks, so the layer's may be false, and so may the gap that it has with them.", "The remaining notes are on the crystal's structure and ground state.", "The magnetic order is undecided, since the lowest states are too close to rank with confidence.", "The gap depends on the order: in r²SCAN+rVV10 and on the same k-points, another state, with opposed spins and no net moment, has a gap of 0.26 eV."]}, "run_times": {"this_property": ["r²SCAN+rVV10 single point, 2 runs (3 atoms, 2,816 k-points, spin-polarised): 79 s to 2.1 min each on 16 vCPUs (Intel Xeon).", "r²SCAN+rVV10 single point, 2 runs (3 atoms, 256 k-points, spin-polarised, cell with vacuum): 25 to 38 s each on 4 vCPUs.", "r²SCAN+rVV10 relaxation in a fixed cell, 2 runs (3 atoms, 256 k-points, spin-polarised, cell with vacuum, 3 steps): 36 to 56 s each on 4 vCPUs.", "r²SCAN+rVV10 single point with band energies (3 atoms, 256 k-points, bands at 138 k-points, spin-polarised, cell with vacuum): 29 s on 16 vCPUs (Intel Xeon).", "r²SCAN+rVV10 single point with band energies (3 atoms, 256 k-points, bands at 51 k-points, spin-polarised, cell with vacuum): 63 s on 4 vCPUs (Intel Xeon).", "HSE06 single point with band energies, 2 runs (3 atoms, bands at 5 k-points, spin-polarised): 46 s (256 k-points) and 56 s (72 k-points, cell with vacuum) on 16 vCPUs (AMD EPYC).", "PBEsol+U single point, 2 runs (3 atoms, spin-polarised): 2 s (49 k-points) and 3 s (25 k-points, cell with vacuum) on 4 vCPUs.", "HSE06 single point, 2 runs (3 atoms, spin-polarised): 42 s (72 k-points, cell with vacuum) and 67 s (256 k-points) on 16 vCPUs.", "Together these used 2.2 vCPU-hours."]}}